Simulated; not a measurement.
{"formula": "Bi2TiO5", "space_group": "Cmcm", "property": "Bader charges", "method": {"name": "r²SCAN, with Bader's analysis of the density", "program": "our DFT code", "known_error": "In our tests on over 100 crystals, our DFT code's and VASP's mean charges of an element differed by 0.01 e in the median, and by about 0.3 e at most, in perchlorates, where our DFT code's match a calculation with all the electrons."}, "notes": ["Sites are numbered by element in the order of the structure's list, and are given only where an element's atoms differ by 0.05 e or more.", "A Bader charge is not an oxidation state: in a salt it's usually smaller, and in an alloy it also counts how the atoms share the space.", "Our own script averages the atoms' charges, and gives any maximum of the density on a bond between two like atoms of a non-metal or metalloid to those atoms.", "The values leave out spin–orbit coupling.", "The remaining notes are on the crystal's structure and ground state.", "With spin–orbit coupling a gap in r²SCAN is usually too narrow, so it needn't be nearer the real one than the gap without."], "values": {"mean_charges_e": {"Bi": 1.94, "Ti": 2.31, "O": -1.24}, "charges_of_unlike_sites_e": {"O1": -1.28, "O2": -1.18, "O3": -1.28}, "mean_basin_volumes_Å3": {"Bi": 21.0, "Ti": 7.5, "O": 15.2}}, "structure": {"cell": {"a": 3.958, "b": 12.531, "c": 10.222}, "sites": [["Bi", "8f", 0, 0.1437, 0.0745], ["Ti", "4c", 0, 0.8385, 0.25], ["O", "4c", 0, 0.2961, 0.25], ["O", "8f", 0, 0.0654, 0.6165], ["O", "8f", 0, 0.2749, 0.5816]], "relaxed_in": "r²SCAN", "starting_structure": "a calculated one from the Materials Project"}, "ground_state": {"method": "r²SCAN", "program": "our DFT code", "energy_above_hull_meV_per_atom": 114, "magnetic_order": "none"}, "notes_on_the_results": {"notes": ["The remaining notes are on the crystal's structure and ground state.", "Another structure of this formula, one from the Materials Project in space group Cmc2_1, lies 101 meV per atom below the crystal.", "Without spin–orbit coupling, a wide gap in r²SCAN of an oxide of Bi is typically within about 10% of the measured edge of absorption."]}, "run_times": {"this_property": ["Our DFT code, r²SCAN single point with Bader charges (16 atoms, 180 k-points): 22 s on 4 vCPUs (AMD EPYC)."]}}